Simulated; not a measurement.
{"formula": "CoNi4Al5", "space_group": "P4/mmm", "property": "plasma frequency and Fermi velocity", "method": {"name": "r²SCAN", "program": "The DFT code and BoltzTraP2 26.3.1", "known_error": "In our tests on 28 metals, its plasma frequencies missed the measured ones by 13% in the median and were mostly too high, most of all in the magnets Fe and FeSn, at 1.7 and 2.6 times the measured."}, "notes": ["BoltzTraP2 interpolated the bands from 1143 irreducible k-points. The sums over the Fermi surface are at 300 K, without spin–orbit coupling. The plasma frequency is Drude's, unscreened. All electrons are taken to have one mean free path λ, which isn't calculated. Correlations that make electrons heavier are left out.", "These are the figures of the magnetic order that is given, and can change much with that order.", "The remaining notes are on the crystal's structure and ground state.", "r²SCAN puts the magnetic metals Cr, Fe and Co too low in energy beside many of their compounds, so one that has been made can seem unstable, most of all where that element is among its competing phases.", "r²SCAN can give a metal moments that are too large, or that the real one lacks, and can choose the wrong order."], "caution": "The crystal's structure or ground state is in some doubt; see the notes after the results.", "values": {"plasma_frequency_eV": 6.1, "rms_fermi_velocity_1e5_m_per_s": 6.62, "resistivity_times_mean_free_path_1e-16_ohm_m2": 9.03, "lowest_plasma_frequency_eV": 5.27, "highest_plasma_frequency_eV": 6.47, "resistivity_times_mean_free_path_along_best_axis_1e-16_ohm_m2": 7.99, "resistivity_times_mean_free_path_along_worst_axis_1e-16_ohm_m2": 12.2, "spin_polarisation_of_current_percent": 24}, "structure": {"cell": {"a": 2.863, "c": 14.246}, "sites": [["Co", "1a", 0, 0, 0], ["Ni", "2g", 0, 0, 0.1987], ["Ni", "2g", 0, 0, 0.3986], ["Al", "1d", 0.5, 0.5, 0.5], ["Al", "2h", 0.5, 0.5, 0.0972], ["Al", "2h", 0.5, 0.5, 0.299]], "relaxed_in": "r²SCAN", "starting_structure": "a calculated one from the Alexandria database"}, "ground_state": {"method": "r²SCAN", "program": "dft", "energy_above_hull_meV_per_atom": 5, "magnetic_order": "ferromagnetic", "kind_of_order_is_decided_in_this_method": false}, "notes_on_the_results": {"notes": ["The plasma frequency is 6.47 eV in the ab plane and 5.27 along c, with a root mean square of 6.10.", "The resistivity times λ is 7.99 × 10⁻¹⁶ Ω m² in the ab plane and 12.2 along c, with a harmonic mean of 9.03.", "The mean plasma frequency is 4.80 eV for the majority spin and 3.76 eV for the minority spin, which add in squares. In these sums the two spins have 0.21 and 0.17 states per eV and atom, with root-mean-square velocities of 7.09 and 6.03 × 10⁵ m/s. With one relaxation time, the current's spin polarisation is 24%, in favour of the majority spin.", "The remaining notes are on the crystal's structure and ground state.", "The magnetic order is undecided, since the lowest states are too close to rank with confidence."]}, "run_times": {"this_property": ["r²SCAN single point with band energies, 8 runs (10 atoms, 968 k-points, spin-polarised): from 12 s (bands at 84 k-points) to 33 s (bands at 455 k-points) on 16 vCPUs (AMD EPYC), summing to 3.3 min.", "BoltzTraP2, band interpolation and Boltzmann transport, 4 runs (10 atoms, 13 bands): from 18 s (84 irreducible k-points) to 25 s (1,143 irreducible k-points) on 4 vCPUs (AMD EPYC), summing to 81 s.", "Together these used 58 vCPU-minutes."]}}